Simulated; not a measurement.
{"formula": "CaMn4In8", "space_group": "I4/mmm", "property": "relaxed structure and formation energy", "method": {"name": "r²SCAN", "program": "dft", "known_error": "On magnetic metals in our tests, it missed measured formation enthalpies by 0.08 eV per atom and volumes by 2% on average. Its competing phases and elements may have used any of our builds. Put on one zero, their energies agreed within 0.13 meV per atom in nine of ten, but about one magnetic run in fifty ended in another state."}, "notes": ["A learned potential took the relaxation's first steps, and DFT finished it. No distortion of lower symmetry was looked for, except any that an order of spins or orbitals brings, so the crystal may be unstable against one.", "The hull is built from a list of measured and predicted phases of these elements, in the same method. Most of those were relaxed by a learned potential and then loosely by DFT, which in a few left the potential's cell as it was.", "In our tests the cohesive energies of 22 transition metals missed by 0.4 eV per atom on average, and a compound carries its elements' errors in proportion.", "The states at the Fermi level are averaged over about 0.1 eV.", "A label such as In1 counts that element's sites, in the structure's order.", "Our list of phases has no other structure of this formula, so none was compared.", "A non-collinear magnetic order, of which none was calculated, may be lower.", "r²SCAN can give a metal moments that are too large, or that the real one lacks, and can choose the wrong order."], "caution": "Some of these results are doubtful; see the notes after them.", "structure": {"cell": {"a": 9.769, "c": 5.875}, "sites": [["Ca", "2a", 0, 0, 0], ["Mn", "8f", 0.25, 0.25, 0.25], ["In", "8i", 0.3303, 0, 0], ["In", "8j", 0.2739, 0.5, 0]], "relaxed_in": "r²SCAN", "before_relaxation": {"source": "a guess, made by putting other elements into a known structure and scaling its cell", "space_group": "I4/mmm", "cell": {"a": 9.65, "c": 5.703}, "sites": [["Ca", "2a", 0, 0, 0], ["Mn", "8f", 0.25, 0.25, 0.25], ["In", "8i", 0.3334, 0, 0], ["In", "8j", 0.2716, 0.5, 0]]}}, "values": {"formation_energy_eV_per_atom": -0.147, "energy_above_hull_meV_per_atom": 30, "cohesive_energy_eV_per_atom": 2.78, "band_gap_eV": 0.0, "states_at_fermi_level_per_eV_per_atom": 0.42, "unenhanced_sommerfeld_coefficient_mJ_per_K2_per_mol_of_atoms": 0.99, "density_g_per_cm3": 6.98, "volume_Å3_per_atom": 21.56, "magnetic_order": "ferromagnetic", "kind_of_order_is_decided_in_this_method": false, "net_moment_μB_per_formula_unit": 14.81, "dimensions_of_bonding": 3, "is_polar": false, "nearest_neighbours_Å": {"Mn–In": 2.86, "Ca–In": 3.23}, "neighbours": {"Ca": "12 In (4 at 3.23 and 8 at 3.68 Å) and 8 Mn at 3.75 Å", "Mn": "8 In (4 at 2.86 and 4 at 2.96 Å), 2 Mn at 2.94 Å and 2 Ca at 3.75 Å [distorted icosahedron]", "In1": "4 Mn at 2.96 Å, 5 In (2 at 3.11, 2 at 3.15 and 1 at 3.32 Å) and 1 Ca at 3.23 Å", "In2": "4 Mn at 2.86 Å, 6 In (2 at 3.11, 2 at 3.12 and 2 at 3.15 Å) and 2 Ca at 3.68 Å [distorted icosahedron]"}, "lowest_mixture_of_other_formulas": [{"formula": "Mn2In3", "space_group": "P-3m1", "share_of_atoms": 0.769, "formation_energy_eV_per_atom": -0.052, "structure_is_by_analogy": true}, {"formula": "CaIn2", "space_group": "P6_3/mmc", "share_of_atoms": 0.231, "formation_energy_eV_per_atom": -0.594, "structure_is_from": "the Materials Project"}], "energy_above_that_mixture_meV_per_atom": 30}, "notes_on_the_results": {"notes": ["The formation energy is relative to fcc Ca, antiferromagnetic δ-Mn (lower in r²SCAN than its usual form) and tetragonal In.", "The relaxed crystal is itself among the listed phases, one built by analogy.", "The magnetic order is undecided, since the lowest states are too close to rank with confidence."]}, "run_times": {"relaxation_and_ground_state": ["The learned potential PET-OMat, first guess at the structure, which DFT may not use (13 atoms): 10 s on 4 vCPUs (AMD EPYC).", "r²SCAN single point, 3 runs (13 atoms, spin-polarised): from 25 s (45 k-points) to 36 s (192 k-points, light settings) on 4 vCPUs (Intel Xeon), summing to 92 s.", "r²SCAN single point, 14 runs (spin-polarised): from 11 s (26 atoms, 80 k-points, light settings) to 2.2 min (26 atoms, 180 k-points) on 16 vCPUs, summing to 9.2 min.", "r²SCAN relaxation, 7 runs (spin-polarised): from 17 s (13 atoms, 160 k-points, 6 steps) to 2.8 min (26 atoms, 80 k-points, 5 steps) on 16 vCPUs, summing to 6.4 min.", "r²SCAN single point with band energies (13 atoms, 360 k-points, bands at 84 k-points, spin-polarised): 15 s on 16 vCPUs (AMD EPYC).", "Together these used 4.3 vCPU-hours."]}}